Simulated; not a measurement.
{"material": "amorphous SiO₂/largely crystalline HfO₂ with an oxide layer of 75% La and 25% P", "family": "dipole layers between amorphous silica and largely crystalline hafnia", "design": {"dopant": "La", "codopant": "P", "share": 25}, "added_cations_1e14_per_cm2": {"La": 5.44, "P": 1.81}, "method": "Learned potentials made this structure. NEP89 quenched the two films, and PET-MAD relaxed them, and then, with every mass set to 25 u, melted the middle of the stack at 5000 K, held it at 3200 K for 4.5 ps, cooled it to 1400 K in 9 ps and then to 100 K, and relaxed it. r²SCAN at 500 eV (PAW, Γ point, dipole correction) then relaxed it for up to 12 steps, towards 0.12 eV/Å. Atoms tagged 0 stayed where the potentials put them, and those tagged 2 moved as one body. The undoped stacks' and crystalline oxides' values were calculated beforehand in the DFT code, with the same PAW files. A threshold shift is the vacuum step of a blank, which is the same stack with a layer of HfO₂, less this stack's. In trials with P alone, no chain of bonds joined the silica to the hafnia in 3 of 16 cells. The shift of such a cell is that of two separate faces with the oxide between them, and not of a bonded gate stack.", "check_against_measurements": "This method missed its check: for six elements, differences between mean shifts were 0.32 V off, where 0.25 was allowed and predicting no change gives 0.44. That supports a large change's direction, and not its size. The other quantities are unchecked. No measured shift was compared for P.", "limits": "There is no silicon channel, gate metal or fixed charge, and the layer was put at the interface by hand. The potentials have no explicit long-range electrostatics. PET-MAD's energies favour large dipoles more than r²SCAN's do, so it probably exaggerates differences between layers. The slab's free faces can set its gap. The melt's height is fixed by an assumed volume for each oxide, which the added thickness mostly repeats.", "note": "This is one small glass. Its step scatters from glass to glass by 0.6 to 1.2 V, depending on the layer, so only the mean of many is a prediction. A state's shares are as the DFT code divides it among the atoms, and another division would give other shares.", "zero_of_the_shifts": "The blank only adds HfO₂ to HfO₂, which should shift nothing, yet its vacuum step lies 0.26 ± 0.05 V from that of the stack with no layer, for an unknown cause. So the zero of these shifts is unsure by about that much, and those from the blank were mostly more negative than the measured ones.", "threshold_shift_of_all_cells_V": {"mean": -0.515, "standard_error": 0.074, "cells": 128, "mean_from_the_stack_with_no_layer": -0.25}, "r2SCAN": {"vacuum_step_hafnia_less_silica_eV": -0.701, "slab_gap_eV": 4.203, "highest_filled_state_shares": {"O": 0.96, "Si": 0.0, "Hf": 0.04, "La": 0.0, "P": 0.0}, "lowest_empty_state_shares": {"O": 0.09, "Si": 0.01, "Hf": 0.03, "La": 0.87, "P": 0.0}, "threshold_shift_V": -0.891, "largest_force_left_eV_per_angstrom": 0.084, "dopants": {"La": {"effective_coordination_number": 5.53, "oxygen_bond_angstrom": 2.431, "share_of_its_oxygens_on_Si": 0.38, "share_of_its_oxygens_on_Hf": 0.62}, "P": {"effective_coordination_number": 3.95, "oxygen_bond_angstrom": 1.541, "share_of_its_oxygens_on_Si": 0.12, "share_of_its_oxygens_on_Hf": 0.38}}, "Si_O_Si_bridges": 41, "oxygens_on_one_Si": 14, "O_O_bonds": 0}, "structure_from_the_learned_potentials": {"cell_angstrom": [10.5, 10.5, 29.0], "elements": "O O O Si O Si O Si O O O Si Si O Si O Si O O Si O O O Si Si O O O Si Si O Si O Si O Si O Si O Si O O Si O Si O O O O Si O O O O O O O O O O Si O Si O Si O O O O O Si O O O O O Hf O Hf Hf Hf Hf O O O O Hf O O Hf O O Hf O O Hf O O Hf O O O Hf O O O O Hf O Hf Hf O O O Hf O Hf O Hf O Hf O O Hf O O O O O O O O O O Hf Hf O Hf O Hf O O Hf O O O O La La La P O P O O O O O La O La O La O O O", "tags": "0001011001011100000101101101110001101010100110110100101011000011010100011111211122112121222222122211211121212212221112121112222121121121221221121111111111111111111111", "positions_angstrom": [[5.747, 2.725, 7.416], [1.735, 3.892, 5.448], [0.318, 4.396, 7.594], [6.515, 2.827, 8.849], [6.294, 5.914, 7.276], [5.04, 2.934, 11.488], [1.502, 4.242, 10.098], [0.259, 4.372, 5.967], [9.318, 0.576, 5.186], [10.198, 4.734, 12.519], [5.131, 6.697, 5.18], [9.264, 9.028, 11.159], [0.484, 5.0, 9.141], [8.694, 2.796, 11.466], [8.843, 1.992, 5.846], [10.344, 5.91, 5.563], [7.461, 5.685, 8.378], [9.013, 8.357, 5.826], [1.593, 8.544, 7.55], [6.503, 7.765, 10.454], [6.5, 4.325, 5.225], [5.289, 8.722, 9.868], [8.72, 0.114, 11.568], [5.953, 2.95, 5.827], [1.203, 8.168, 9.118], [5.118, 4.503, 12.019], [3.918, 0.04, 8.413], [9.514, 4.967, 9.963], [2.168, 1.512, 14.757], [4.045, 8.897, 8.788], [9.634, 3.344, 5.356], [9.035, 6.769, 6.028], [1.346, 0.962, 8.218], [9.083, 4.394, 11.43], [5.941, 1.808, 12.223], [6.416, 5.857, 5.647], [0.035, 8.915, 10.03], [2.049, 9.017, 6.067], [7.363, 1.57, 9.505], [10.226, 0.905, 8.249], [6.812, 6.418, 9.642], [4.352, 7.884, 7.519], [3.193, 3.701, 6.176], [0.9, 6.593, 9.077], [6.243, 5.586, 12.42], [0.735, 9.336, 5.21], [2.72, 8.55, 9.734], [0.318, 3.71, 18.099], [9.304, 1.963, 7.415], [8.481, 8.526, 16.172], [8.743, 6.346, 7.6], [9.842, 10.011, 7.522], [0.159, 4.766, 15.652], [4.4, 3.028, 5.262], [7.873, 8.577, 10.413], [3.531, 5.275, 6.657], [5.346, 3.097, 9.91], [3.535, 2.393, 11.689], [7.236, 1.981, 5.511], [2.794, 10.474, 6.175], [9.833, 9.723, 5.922], [7.792, 6.409, 5.072], [8.59, 1.434, 10.59], [6.111, 10.162, 15.748], [3.943, 6.858, 6.283], [9.952, 1.243, 9.77], [7.516, 4.09, 8.695], [7.734, 5.143, 12.01], [2.828, 7.73, 5.469], [3.059, 2.506, 7.298], [2.815, 0.906, 7.527], [6.008, 7.127, 11.906], [9.231, 0.75, 19.006], [7.789, 3.477, 18.342], [9.158, 2.019, 16.208], [2.332, 7.06, 15.886], [0.503, 5.686, 23.497], [3.715, 5.708, 18.343], [0.39, 10.064, 19.992], [9.468, 7.384, 18.656], [2.254, 8.351, 22.393], [7.502, 5.687, 23.497], [3.767, 2.902, 18.343], [6.331, 0.674, 18.836], [7.503, 6.94, 21.914], [5.713, 5.572, 19.863], [9.252, 8.35, 22.395], [0.79, 6.347, 18.682], [7.5, 4.216, 22.11], [5.749, 3.1, 22.399], [0.501, 9.466, 22.11], [9.25, 4.539, 23.925], [7.503, 0.435, 23.503], [7.5, 1.689, 21.922], [5.859, 9.796, 13.195], [0.502, 0.434, 23.504], [5.756, 9.788, 23.925], [2.252, 4.537, 23.927], [5.689, 8.45, 14.687], [3.08, 2.416, 15.817], [7.505, 9.468, 22.106], [9.141, 9.935, 15.725], [0.401, 4.648, 19.846], [5.242, 8.194, 19.055], [5.747, 1.732, 23.876], [9.42, 8.644, 20.258], [2.25, 6.98, 23.865], [4.16, 4.201, 19.755], [5.752, 6.982, 23.867], [4.001, 5.687, 23.495], [9.274, 3.853, 16.781], [3.998, 4.214, 22.107], [9.25, 9.786, 23.928], [9.253, 1.73, 23.876], [2.875, 1.326, 17.58], [2.237, 3.951, 20.342], [5.672, 6.515, 18.02], [2.249, 1.727, 23.878], [5.803, 9.64, 17.765], [5.749, 4.541, 23.921], [7.646, 1.828, 19.638], [7.68, 6.194, 18.293], [1.28, 0.934, 18.666], [2.25, 3.097, 22.402], [0.501, 6.939, 21.912], [4.002, 6.94, 21.912], [2.254, 9.785, 23.923], [5.98, 3.146, 20.301], [9.254, 6.98, 23.869], [0.225, 9.133, 18.123], [2.015, 8.923, 20.227], [0.502, 1.687, 21.92], [5.142, 7.841, 16.534], [9.298, 5.873, 20.125], [9.25, 3.099, 22.401], [10.153, 0.497, 17.137], [3.999, 1.688, 21.92], [5.755, 8.351, 22.393], [9.182, 3.317, 20.372], [4.004, 0.434, 23.503], [4.006, 9.467, 22.109], [3.808, 10.136, 17.634], [7.588, 4.848, 19.906], [0.502, 4.214, 22.11], [6.143, 5.725, 14.064], [1.545, 6.919, 13.462], [7.98, 4.901, 15.483], [7.172, 1.031, 14.148], [9.768, 6.5, 14.12], [2.623, 7.999, 18.25], [6.48, 4.647, 15.224], [7.742, 8.738, 17.613], [2.736, 6.804, 14.413], [3.051, 0.4, 13.993], [7.623, 7.934, 14.91], [9.57, 7.363, 16.486], [1.358, 2.467, 13.785], [3.867, 7.762, 13.959], [2.002, 4.148, 12.358], [6.284, 3.232, 14.73], [2.275, 4.627, 16.587], [3.176, 5.313, 14.361], [4.048, 0.052, 12.108], [5.63, 5.052, 16.409], [1.351, 0.747, 16.027], [9.55, 8.181, 12.455]]}, "structure_after_r2SCAN": {"cell_angstrom": [10.5, 10.5, 29.0], "elements": "O O O Si O Si O Si O O O Si Si O Si O Si O O Si O O O Si Si O O O Si Si O Si O Si O Si O Si O Si O O Si O Si O O O O Si O O O O O O O O O O Si O Si O Si O O O O O Si O O O O O Hf O Hf Hf Hf Hf O O O O Hf O O Hf O O Hf O O Hf O O Hf O O O Hf O O O O Hf O Hf Hf O O O Hf O Hf O Hf O Hf O O Hf O O O O O O O O O O Hf Hf O Hf O Hf O O Hf O O O O La La La P O P O O O O O La O La O La O O O", "tags": "0001011001011100000101101101110001101010100110110100101011000011010100011111211122112121222222122211211121212212221112121112222121121121221221121111111111111111111111", "positions_angstrom": [[5.747, 2.725, 7.416], [1.735, 3.892, 5.448], [0.318, 4.396, 7.594], [6.504, 2.848, 8.845], [6.294, 5.914, 7.276], [5.116, 3.093, 11.468], [1.553, 4.289, 10.047], [0.259, 4.372, 5.967], [9.318, 0.576, 5.186], [10.248, 4.794, 12.457], [5.131, 6.697, 5.18], [9.289, 9.126, 11.067], [0.503, 5.025, 9.121], [8.718, 2.852, 11.44], [8.843, 1.992, 5.846], [10.344, 5.91, 5.563], [7.461, 5.685, 8.378], [9.013, 8.357, 5.826], [1.593, 8.544, 7.55], [6.575, 7.856, 10.386], [6.5, 4.325, 5.225], [5.331, 8.772, 9.813], [8.723, 0.181, 11.535], [5.953, 2.95, 5.827], [1.226, 8.186, 9.118], [5.194, 4.674, 11.932], [3.918, 0.04, 8.413], [9.531, 4.976, 9.91], [2.252, 1.62, 14.52], [4.06, 8.9, 8.776], [9.634, 3.344, 5.356], [9.035, 6.769, 6.028], [1.346, 0.962, 8.218], [9.124, 4.445, 11.394], [6.086, 2.01, 12.15], [6.416, 5.857, 5.647], [0.089, 9.019, 9.981], [2.049, 9.017, 6.067], [7.349, 1.589, 9.488], [10.226, 0.905, 8.249], [6.845, 6.472, 9.622], [4.352, 7.884, 7.519], [3.193, 3.701, 6.176], [0.871, 6.629, 9.063], [6.334, 5.724, 12.361], [0.735, 9.336, 5.21], [2.752, 8.531, 9.718], [0.584, 3.935, 17.833], [9.304, 1.963, 7.415], [8.637, 8.751, 15.926], [8.743, 6.346, 7.6], [9.842, 10.011, 7.522], [0.416, 4.947, 15.375], [4.4, 3.028, 5.262], [7.932, 8.685, 10.255], [3.531, 5.275, 6.657], [5.327, 3.176, 9.865], [3.633, 2.528, 11.708], [7.236, 1.981, 5.511], [2.794, 10.474, 6.175], [9.833, 9.723, 5.922], [7.792, 6.409, 5.072], [8.586, 1.499, 10.564], [6.293, 10.364, 15.498], [3.943, 6.858, 6.283], [9.953, 1.292, 9.754], [7.516, 4.09, 8.695], [7.796, 5.227, 11.94], [2.828, 7.73, 5.469], [3.059, 2.506, 7.298], [2.815, 0.906, 7.527], [6.139, 7.273, 11.866], [9.454, 0.995, 18.75], [8.07, 3.768, 18.056], [9.376, 2.224, 15.935], [2.428, 7.315, 15.564], [0.767, 5.988, 23.2], [3.946, 6.037, 18.132], [0.651, 10.341, 19.725], [9.72, 7.645, 18.406], [2.518, 8.653, 22.096], [7.766, 5.989, 23.2], [3.943, 3.23, 18.01], [6.592, 1.042, 18.461], [7.768, 7.242, 21.617], [5.962, 5.854, 19.628], [9.516, 8.652, 22.098], [1.04, 6.584, 18.367], [7.765, 4.518, 21.813], [6.014, 3.402, 22.102], [0.766, 9.768, 21.813], [9.515, 4.841, 23.628], [7.768, 0.737, 23.206], [7.764, 1.991, 21.625], [6.032, 9.948, 12.973], [0.767, 0.736, 23.207], [6.021, 10.09, 23.628], [2.516, 4.839, 23.63], [5.834, 8.63, 14.466], [3.1, 2.672, 15.5], [7.769, 9.77, 21.809], [9.286, 10.155, 15.441], [0.658, 4.91, 19.566], [5.51, 8.537, 18.855], [6.011, 2.034, 23.579], [9.67, 8.926, 19.983], [2.515, 7.282, 23.568], [4.412, 4.481, 19.462], [6.016, 7.284, 23.57], [4.265, 5.989, 23.198], [9.544, 4.042, 16.523], [4.263, 4.516, 21.81], [9.514, 10.088, 23.631], [9.518, 2.031, 23.579], [3.043, 1.617, 17.304], [2.498, 4.227, 20.051], [5.908, 6.852, 17.842], [2.514, 2.029, 23.581], [5.999, 9.961, 17.522], [6.014, 4.843, 23.624], [7.898, 2.129, 19.356], [7.916, 6.513, 18.076], [1.495, 1.205, 18.424], [2.514, 3.399, 22.105], [0.766, 7.241, 21.615], [4.267, 7.242, 21.615], [2.519, 10.087, 23.626], [6.24, 3.432, 19.994], [9.519, 7.282, 23.572], [0.46, 9.377, 17.852], [2.274, 9.202, 19.928], [0.766, 1.989, 21.623], [5.24, 8.106, 16.334], [9.571, 6.145, 19.862], [9.514, 3.401, 22.104], [10.317, 0.682, 16.878], [4.263, 1.99, 21.623], [6.019, 8.653, 22.096], [9.443, 3.604, 20.076], [4.269, 0.736, 23.206], [4.271, 9.769, 21.812], [4.02, 10.462, 17.385], [7.848, 5.145, 19.633], [0.766, 4.516, 21.813], [6.268, 5.892, 13.992], [1.725, 7.02, 13.126], [8.196, 5.133, 15.325], [7.41, 1.212, 13.989], [9.946, 6.66, 13.978], [2.838, 8.302, 17.904], [6.688, 4.839, 15.139], [7.925, 9.019, 17.364], [2.888, 6.994, 14.12], [3.219, 0.502, 13.87], [7.756, 8.105, 14.719], [9.757, 7.619, 16.25], [1.325, 2.401, 13.502], [4.011, 7.961, 13.676], [2.044, 4.227, 12.311], [6.51, 3.423, 14.66], [2.525, 4.914, 16.4], [3.372, 5.518, 14.158], [4.177, 0.181, 11.968], [5.877, 5.26, 16.342], [1.53, 0.866, 15.83], [9.568, 8.266, 12.341]]}, "run_times": ["melt and quench of 2 cells with the learned potential PET-MAD, 64 runs (166 atoms): 2,518 to 6,995 s each on 4 vCPUs (AMD EPYC, Intel Xeon).", "r²SCAN relaxation, 128 runs (166 atoms): 120 to 967 s each on 16 vCPUs (AMD EPYC, Intel Xeon).", "HSE06 single point, 4 runs (166 atoms): 465 to 1,938 s each on 16 vCPUs (AMD EPYC, Intel Xeon)."]}